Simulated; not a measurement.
{"formula": "FeIrPt6", "space_group": "I4/mmm", "property": "magnetic ground state among collinear orders", "method": {"name": "r²SCAN", "program": "dft", "known_error": "On metals of V to Ni other than oxides and halides in our tests, it told rightly whether a magnet has a net moment or is an antiferromagnet in 82 of 96, made strong magnets' net moments 14% too large on average, and gave moments to 13 of 22 that have no magnetic order. Its competing phases and elements may have used any of our builds. Put on one zero, their energies agreed within 0.13 meV per atom in nine of ten, but about one magnetic run in fifty ended in another state."}, "notes": ["The moments are spins alone, and a site's is that within a sphere whose radius is about 0.4 of its atom's shortest bond.", "A label such as Pt2 counts that element's sites, in the structure's order.", "The values with spin–orbit coupling rest on a further run, with no atom moved and the spins started along c. All the others leave it out.", "r²SCAN puts the magnetic metals Cr, Fe and Co too low in energy beside many of their compounds, so one that has been made can seem unstable, most of all where that element is among its competing phases.", "Plain r²SCAN's moments in the antiferromagnetic metals that we tested were about right where the measured ones are large, but 1 to 2 μB too high where those are about 2 μB or less. Plain r²SCAN also gives moments, small or large, to many metals that have no magnetic order."], "caution": "Some of these results are doubtful; see the notes after them.", "structure": {"cell": {"a": 3.868, "c": 15.845}, "sites": [["Fe", "2a", 0, 0, 0], ["Ir", "2b", 0, 0, 0.5], ["Pt", "4e", 0, 0, 0.2536], ["Pt", "8g", 0, 0.5, 0.119]], "relaxed_in": "r²SCAN", "starting_structure": "a calculated one from the Alexandria database"}, "values": {"magnetic_order": "antiferromagnetic", "kind_of_order_is_decided_in_this_method": true, "net_moment_μB_per_formula_unit": 0.0, "site_moments_μB": {"Fe": [3.54, -3.54], "Pt2": [0.09, -0.09, 0.01, -0.01]}, "with_spin_orbit": {"sizes_of_spin_moments_μB": {"Fe": 3.51}}, "without_it_on_the_same_k_points": {"sizes_of_spin_moments_μB": {"Fe": 3.54}}, "list_of_orders": [{"order": "the ground state's order (spins opposed in half of the Fe–Fe pairs at 3.88 Å and half at 8.36 Å)", "energy_meV_per_magnetic_atom": -31}, {"order": "spins opposed in none of the Fe–Fe pairs at 3.88 Å and all at 8.36 Å", "energy_meV_per_magnetic_atom": -17.0}, {"order": "parallel spins", "energy_meV_per_magnetic_atom": 0}, {"order": "spins opposed in all of the Fe–Fe pairs at 3.88 Å and half at 8.36 Å", "energy_meV_per_magnetic_atom": 64}]}, "ground_state": {"method": "r²SCAN", "program": "dft", "energy_above_hull_meV_per_atom": 25}, "notes_on_the_results": {"notes": ["By their coarse meshes of k-points, the list's energies can be several meV off.", "Spins are opposed in half of the Fe–Fe pairs at 3.87 Å and in all at 5.47 Å. The spins form alternating (101) layers, 3.8 Å apart.", "This is the lowest state found from six collinear starts. The list's distances and energies, per Fe, are from rougher runs with fewer k-points, on the structure relaxed from parallel spins. With the two compared states relaxed and with the full k-points, this state lies 45 meV per Fe below parallel spins. The list leaves out the state without moments, which lies at +1975."]}}